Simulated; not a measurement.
{"formula": "CuMg2AlSe4", "space_group": "I-42m", "property": "point defect", "of": {"defect": "Se vacancy"}, "method": {"name": "DD-RSH-CAM supercell at one k-point, with the atoms held where r²SCAN left them after a search in PBEsol, and corrected for its size", "program": "VASP 6.6.1, with our DFT code for the band gap and the permittivities, and pydefect 0.10.1 for the correction", "known_error": "Seven anion vacancies' levels were 0.2 eV from measured ones on average."}, "notes": ["Charges from +2 to −4 were calculated, in a supercell of 48 atoms whose images lie 10.8 Å apart. There, at one mean-value k-point, away from Γ, VASP relaxed 20 defect structures with PBEsol, and then, with r²SCAN, the best at each charge that the defect held. A relaxation stops, often at its first step in the second functional, once it is predicted to gain under 4 meV more in the first or 8 meV in the second, and that gain is counted. One that runs out of steps may have up to 50 meV left. The size correction (after Kumagai and Oba) uses a static permittivity of 7.5 to 7.7 by axis.", "Only the nearest neighbours are listed, so longer bonds may be left out.", "The remaining notes are on the crystal's structure and ground state.", "r²SCAN puts Cu's and Ag's filled d levels too high, so such a compound's gap is typically 0.6 to 1.1 eV too narrow, and can close."], "structure": {"cell": {"a": 5.767, "c": 11.493}, "sites": [["Cu", "2a", 0, 0, 0], ["Mg", "4d", 0, 0.5, 0.25], ["Al", "2b", 0, 0, 0.5], ["Se", "8i", 0.2457, 0.2457, 0.3844]], "relaxed_in": "r²SCAN", "starting_structure": "a calculated one from the Alexandria database"}, "values": {"host_band_gap_eV": 3.69, "stable_charges": [2, 0, -1], "transition_levels": [{"charges": "+2/0", "above_valence_band_eV": 1.73, "below_conduction_band_eV": 1.96}, {"charges": "0/-1", "above_valence_band_eV": 3.38, "below_conduction_band_eV": 0.31}]}, "ground_state": {"method": "r²SCAN", "program": "our DFT code", "energy_above_hull_meV_per_atom": 18, "magnetic_order": "none"}, "notes_on_the_results": {"notes": ["VASP then ran DD-RSH-CAM on five of the defect's structures and on the perfect cell, with the atoms held. Those are the states that were stable in r²SCAN or might become so, and the hybrid hasn't tested any other charge. The valence-band top is the perfect cell's highest level, moved by r²SCAN's step from its k-point to the true top, and the gap of 3.7 eV is DD-RSH-CAM's by our DFT code. DD-RSH-CAM's share of exact exchange falls from 100% at short range to 18% at long range, which is the inverse of the crystal's electronic permittivity, and is half way between at 0.4 Å. In our tests DD-RSH-CAM gives Cu₂O its measured gap, but makes those of CuCl, CuBr and CuI 0.5 to 0.8 eV too wide.", "As the Fermi level rises through the gap, the defect's charge goes from +2 to 0, then −1. (+2/0) lies 1.73 eV above the valence-band top and 1.96 eV below the conduction-band bottom. It takes more than one electron at once (negative U), and there the charge +1 lies 0.22 eV higher. (0/−1) lies 3.38 eV above the valence-band top and 0.31 eV below the conduction-band bottom.", "Counting from the valence-band top, the study from r²SCAN's energies, in HSE06's gap of 2.7 eV, has (+2/0) at 1.02 eV; (0/−1) at 2.34 eV. That puts (+2/0) 1.70 eV and (0/−1) 0.38 eV below HSE06's conduction-band bottom.", "At a charge of +2, its nearest Al (at first 2.40 Å away) moves about 0.75 Å outwards, its nearest Cu (at first 2.46 Å away) moves about 0.7 Å outwards, and its 2 nearest Mg (at first 2.56 Å away) move about 0.7 Å outwards. At a charge of 0, its nearest Al (at first 2.40 Å away) moves about 0.4 Å inwards, its nearest Cu (at first 2.46 Å away) moves about 0.65 Å outwards, and its 2 nearest Mg (at first 2.56 Å away) move about 0.35 Å inwards. At a charge of −1, with one unpaired electron and 44% of the atoms' spin on one Al and one Cu, one Cu atom nearby moves 1.5 Å towards the site, and then has 1 Al at 2.43 Å, 2 Mg at 2.78 Å and 2 Se at 2.89 Å."]}, "run_times": {"this_property": ["Our DFT code, r²SCAN DFPT permittivity and Born charges with their ground state (8 atoms, 75 k-points, further k-points of its own for the field's response): 65 s on 4 vCPUs (AMD EPYC).", "Our DFT code, RPA@r²SCAN dielectric matrix at one q-point with its ground state (8 atoms, 4 k-points, 797 empty bands, 150 eV screening cutoff): 19 s on 16 vCPUs (AMD EPYC).", "Our DFT code, DD-RSH-CAM single point (8 atoms, 75 k-points): 44 s on 16 vCPUs (AMD EPYC).", "Our DFT code, DD-RSH-CAM's screened stand-in single point with band energies (8 atoms, 75 k-points, bands at 2 k-points): 61 s on 16 vCPUs (AMD EPYC).", "Our DFT code, r²SCAN single point (8 atoms, 75 k-points): 10 s on 4 vCPUs (AMD EPYC).", "Our DFT code, HSE06 single point with band energies (8 atoms, 75 k-points, bands at 2 k-points): 40 s on 16 vCPUs (AMD EPYC).", "Our DFT code, r²SCAN single point with band energies (8 atoms, 5×5×5 k-mesh, bands at 4 k-points): 11 s on 4 vCPUs (AMD EPYC).", "Our DFT code, r²SCAN DFPT Γ-point phonons, permittivity and Born charges with their ground state (8 atoms, 75 k-points, further k-points of its own for the field's response): 34 s on 16 vCPUs (AMD EPYC).", "pydefect, finite-size charge corrections, 28 runs: 2 to 4 s each on 4 vCPUs (AMD EPYC), summing to 74 s.", "Its runs, timed or not, include those on the perfect crystal, and the semilocal search for the defect's structures."]}}